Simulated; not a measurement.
{"formula": "CrIr3", "space_group": "P6_3/mmc", "property": "relaxed structure and formation energy", "method": {"name": "r²SCAN", "program": "dft", "known_error": "On magnetic metals in our tests, it missed measured formation enthalpies by 0.08 eV per atom and volumes by 2% on average. Its competing phases and elements may have used any of our builds. Put on one zero, their energies agreed within 0.13 meV per atom in nine of ten, but about one magnetic run in fifty ended in another state."}, "notes": ["A learned potential took the relaxation's first steps, and DFT finished it. No distortion of lower symmetry was looked for, except any that an order of spins or orbitals brings, so the crystal may be unstable against one.", "The values with spin–orbit coupling rest on a further run, with no atom moved and the spins started along c. All the others leave it out.", "The hull is built from a list of measured and predicted phases of these elements, in the same method. Most of those were relaxed by a learned potential and then loosely by DFT, which in a few left the potential's cell as it was.", "In our tests the cohesive energies of 22 transition metals missed by 0.4 eV per atom on average, and a compound carries its elements' errors in proportion.", "The states at the Fermi level are averaged over about 0.1 eV.", "The formation energy is relative to antiferromagnetic bcc Cr and fcc Ir.", "The relaxed crystal is itself among the listed phases, one from the Materials Project.", "r²SCAN puts the magnetic metals Cr, Fe and Co too low in energy beside many of their compounds, so one that has been made can seem unstable, most of all where that element is among its competing phases. In our tests, the formation energies of CoSb, Co₂P, Zr₂Co, HfCo₂, FeGe, FeSi and Cr₃Si lay about 0.1 to 0.2 eV per atom above measured ones, but those of Pt's alloys with Cr or Fe (CrPt₃, FePt, FePt₃ and Fe₃Pt) lay about as far below.", "r²SCAN can give a metal moments that are too large, or that the real one lacks, and can choose the wrong order."], "structure": {"cell": {"a": 5.412, "c": 4.315}, "sites": [["Cr", "2c", "1/3", "2/3", 0.25], ["Ir", "6h", 0.8321, 0.6642, 0.25]], "relaxed_in": "r²SCAN", "before_relaxation": {"source": "a calculated one from the Open Quantum Materials Database", "space_group": "P6_3/mmc", "cell": {"a": 5.437, "c": 4.312}, "sites": [["Cr", "2c", "1/3", "2/3", 0.25], ["Ir", "6h", 0.8312, 0.6624, 0.25]]}}, "values": {"formation_energy_eV_per_atom": -0.208, "energy_above_hull_meV_per_atom": 41, "cohesive_energy_eV_per_atom": 6.42, "band_gap_eV": 0.0, "states_at_fermi_level_per_eV_per_atom": 0.66, "unenhanced_sommerfeld_coefficient_mJ_per_K2_per_mol_of_atoms": 1.55, "density_g_per_cm3": 19.08, "volume_Å3_per_atom": 13.68, "magnetic_order": "ferromagnetic", "kind_of_order_is_decided_in_this_method": true, "net_moment_μB_per_formula_unit": 0.99, "formation_energy_with_spin_orbit_eV_per_atom": -0.209, "band_gap_with_spin_orbit_eV": 0.0, "states_at_fermi_level_with_spin_orbit_per_eV_per_atom": 0.71, "dimensions_of_bonding": 3, "is_polar": false, "nearest_neighbours_Å": {"Cr–Ir": 2.66}, "neighbours": {"Cr": "12 Ir (6 at 2.66 and 6 at 2.71 Å) [anticuboctahedron]", "Ir": "4 Cr (2 at 2.66 and 2 at 2.71 Å) and 8 Ir (4 at 2.67, 2 at 2.69 and 2 at 2.73 Å) [anticuboctahedron]"}, "shortest_distances_of_other_pairs_Å": {"Cr–Cr": 3.8}, "lowest_mixture_of_other_formulas": [{"formula": "Cr3Ir7", "space_group": "C2/m", "share_of_atoms": 0.714, "formation_energy_eV_per_atom": -0.24, "structure_is_from": "Alexandria"}, {"formula": "CrIr7", "space_group": "Fm-3m", "share_of_atoms": 0.286, "formation_energy_eV_per_atom": -0.14, "structure_is_from": "Alexandria"}], "energy_above_that_mixture_meV_per_atom": 4}, "notes_on_the_results": {"notes": ["The crystal lies 41 meV per atom above another structure of this formula, one from the Materials Project in space group Pm-3m. That structure has a formation energy of −0.249 eV per atom and 13.8 Å³ per atom, and is listed with 4 atoms in its primitive cell. On its own mesh of k-points, that structure's gap is zero in r²SCAN. The Materials Project or the COD lists a sample in that space group."]}, "run_times": {"relaxation_and_ground_state": ["The learned potential PET-OMat, first guess at the structure, which DFT may not use (8 atoms): 7 s on 4 vCPUs (AMD EPYC).", "r²SCAN single point, 8 runs (8 atoms): from 11 s (150 k-points, spin-polarised) to 42 s (972 k-points, spin-polarised) on 4 vCPUs (Intel Xeon), summing to 2.9 min.", "r²SCAN single point, 8 runs (16 atoms, spin-polarised): from 9 s (216 k-points, light settings) to 17 s (288 k-points, light settings) on 16 vCPUs, summing to 1.8 min.", "r²SCAN relaxation, 3 runs (spin-polarised): from 11 s (8 atoms, 441 k-points, 5 steps) to 14 s (8 atoms, 972 k-points, 4 steps) on 16 vCPUs, summing to 38 s.", "r²SCAN single point, 5 runs (8 atoms, spin-polarised, light settings): from 34 s (441 k-points) to 82 s (480 k-points) on 4 vCPUs (Intel Xeon), summing to 4.9 min.", "r²SCAN single point with band energies (8 atoms, 972 k-points, bands at 166 k-points, spin-polarised): 12 s on 16 vCPUs (Intel Xeon).", "r²SCAN single point with density of states (8 atoms, 189 k-points, 1,512-point k-mesh for the density of states, spin-polarised): 47 s on 4 vCPUs (Intel Xeon).", "r²SCAN+SOC single point with density of states (8 atoms, 189 k-points, 1,512-point k-mesh for the density of states): 26 s on 16 vCPUs (Intel Xeon).", "Together these used 84 vCPU-minutes."]}}